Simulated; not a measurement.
{"formula": "EuMg2Cu9", "space_group": "P6_3/mmc", "property": "relaxed structure and formation energy", "method": {"name": "r²SCAN", "program": "dft", "known_error": "On alloys and other crystals with few anions or none in our tests, it missed measured formation enthalpies by 0.05 eV per atom and volumes by 1.5% on average. Its competing phases and elements may have used any of our builds. Put on one zero, their energies agreed within 0.13 meV per atom in nine of ten, but about one magnetic run in fifty ended in another state."}, "notes": ["A learned potential took the relaxation's first steps, and DFT finished it. No distortion of lower symmetry was looked for, except any that an order of spins or orbitals brings, so the crystal may be unstable against one.", "The hull is built from a list of measured and predicted phases of these elements, in the same method. Most of those were relaxed by a learned potential and then loosely by DFT, which in a few left the potential's cell as it was.", "In our tests the cohesive energies of 22 transition metals missed by 0.4 eV per atom on average, and a compound carries its elements' errors in proportion.", "The states at the Fermi level are averaged over about 0.1 eV.", "A label such as Cu1 counts that element's sites, in the structure's order.", "Our list of phases has no other structure of this formula, so none was compared.", "r²SCAN puts Eu's filled 4f levels too high, which narrows the gap of a compound of divalent Eu or closes it, and its volume can be 5% too small. It also binds trivalent Eu too weakly, by about 0.6 eV for each Eu atom beyond its usual error, in our test against measurement.", "r²SCAN can choose the wrong magnetic order in a metal."], "caution": "Some of these results are doubtful; see the notes after them.", "values": {"formation_energy_eV_per_atom": -0.126, "energy_above_hull_meV_per_atom": 0, "cohesive_energy_eV_per_atom": 3.51, "band_gap_eV": 0.0, "states_at_fermi_level_per_eV_per_atom": 0.43, "unenhanced_sommerfeld_coefficient_mJ_per_K2_per_mol_of_atoms": 1.01, "density_g_per_cm3": 7.36, "volume_Å3_per_atom": 14.53, "magnetic_order": "antiferromagnetic", "kind_of_order_is_decided_in_this_method": false, "net_moment_μB_per_formula_unit": 0.0, "dimensions_of_bonding": 3, "is_polar": false, "nearest_neighbours_Å": {"Cu–Cu": 2.44, "Mg–Cu": 2.85, "Eu–Cu": 2.9}, "neighbours": {"Eu": "18 Cu (6 at 2.90 and 12 at 3.23 Å) and 2 Mg at 3.49 Å", "Mg": "12 Cu (3 at 2.85, 6 at 2.90 and 3 at 2.94 Å), 3 Mg at 3.07 Å and 1 Eu at 3.49 Å", "Cu1": "6 Cu at 2.44 Å and 6 Mg at 2.94 Å [icosahedron]", "Cu2": "9 Cu (6 at 2.51 and 3 at 2.90 Å) and 3 Eu at 2.90 Å", "Cu3": "9 Cu (6 at 2.49 and 3 at 2.90 Å) and 3 Eu at 2.90 Å", "Cu4": "7 Cu at 2.44 to 2.53 Å, 3 Mg (1 at 2.85 and 2 at 2.90 Å) and 2 Eu at 3.23 Å [icosahedron]"}, "lowest_mixture_of_other_formulas": [{"formula": "EuCu5", "space_group": "P6/mmm", "share_of_atoms": 0.5, "formation_energy_eV_per_atom": -0.108, "structure_is_from": "the Materials Project"}, {"formula": "MgCu2", "space_group": "Fd-3m", "share_of_atoms": 0.5, "formation_energy_eV_per_atom": -0.126, "structure_is_from": "the Materials Project"}], "energy_above_that_mixture_meV_per_atom": -8}, "structure": {"cell": {"a": 5.018, "c": 15.992}, "sites": [["Eu", "2c", "1/3", "2/3", 0.25], ["Mg", "4f", "1/3", "2/3", 0.0315], ["Cu", "2a", 0, 0, 0], ["Cu", "2b", 0, 0, 0.25], ["Cu", "2d", "1/3", "2/3", 0.75], ["Cu", "12k", 0.168, 0.336, 0.6225]], "relaxed_in": "r²SCAN", "before_relaxation": {"source": "a calculated one from the Materials Project", "space_group": "P6_3/mmc", "cell": {"a": 5.071, "c": 16.089}, "sites": [["Eu", "2c", "1/3", "2/3", 0.25], ["Mg", "4f", "1/3", "2/3", 0.0319], ["Cu", "2a", 0, 0, 0], ["Cu", "2b", 0, 0, 0.25], ["Cu", "2d", "1/3", "2/3", 0.75], ["Cu", "12k", 0.1684, 0.3368, 0.6221]]}}, "notes_on_the_results": {"notes": ["The formation energy is relative to distorted bcc Eu (antiferromagnetic in r²SCAN), hcp Mg and fcc Cu.", "The relaxed crystal is itself among the listed phases, one from the Materials Project, and the Materials Project or the COD lists a sample in its space group.", "The magnetic order is undecided, since the lowest states are too close to rank with confidence."]}, "run_times": {"relaxation_and_ground_state": ["r²SCAN single point (24 atoms, 50 k-points, spin-polarised): 43 s on 4 vCPUs (Intel Xeon).", "r²SCAN single point, 9 runs (spin-polarised): from 14 s (24 atoms, 256 k-points, light settings) to 4.8 min (48 atoms, 128 k-points, light settings) on 16 vCPUs, summing to 11 min.", "r²SCAN relaxation, 3 runs (24 atoms, spin-polarised): from 37 s (192 k-points, 5 steps) to 71 s (400 k-points, 4 steps) on 16 vCPUs, summing to 2.4 min.", "r²SCAN single point with band energies (24 atoms, 400 k-points, bands at 87 k-points, spin-polarised): 93 s on 16 vCPUs (AMD EPYC).", "Together these used 4.0 vCPU-hours."]}}